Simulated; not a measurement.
{"formula": "Tl3USn2Se6", "space_group": "C2/m", "property": "magnetic ordering temperature, exchange couplings and magnons", "method": {"name": "r²SCAN+rVV10 fit to collinear orders' energies, with a classical Monte Carlo", "program": "The DFT code and UppASD 6.0.2", "known_error": "Our tests had too few crystals with such spins to give its error."}, "notes": ["These values belong to the calculated collinear order, which may well not be the real one, and another order would have others.", "The couplings are from the energies of collinear orders, with the relaxed crystal held. 10 runs were made, in cells of up to 24 atoms. The k-meshes have 30 to 32 points.", "The Curie–Weiss temperature is much rougher than an ordering temperature, and can have the wrong sign where couplings compete.", "With the same couplings, quantum spins S would have mean-field and Curie–Weiss temperatures (S + 1)/S times as large as these classical ones.", "The remaining notes are on the crystal's structure and ground state.", "A partly filled 5f shell has several states in r²SCAN, and a calculation can end in one that is up to 0.1 eV per atom above the lowest, with another gap and another ranking of the magnetic orders.", "The ground state's moments on uranium are the spins alone, without the orbital moments that spin–orbit coupling brings. The real moments on uranium, and their order, may be quite different, or they may vanish.", "r²SCAN puts the filled 5f levels of uranium too high and the empty ones too low, so the real gap may be much wider than r²SCAN's.", "r²SCAN+rVV10 can choose the wrong magnetic order, or give one to a crystal that really has none."], "caution": "Some of these results are doubtful; see the notes after them.", "values": {"neel_temperature_K": null}, "structure": {"cell": {"a": 7.428, "b": 12.747, "c": 7.806, "beta": 108.03}, "sites": [["Tl", "2a", 0, 0, 0], ["Tl", "4g", 0, 0.3281, 0], ["U", "2d", 0, 0.5, 0.5], ["Sn", "4h", 0, 0.1663, 0.5], ["Se", "4i", 0.2625, 0, 0.7151], ["Se", "8j", 0.2232, 0.3441, 0.7053]], "relaxed_in": "r²SCAN+rVV10", "starting_structure": "a calculated one from the Alexandria database"}, "ground_state": {"method": "r²SCAN+rVV10", "program": "dft", "energy_above_hull_meV_per_atom": 0, "magnetic_order": "antiferromagnetic"}, "notes_on_the_results": {"notes": ["The fit is too poor for any of the figures below to be given as a value. Such a misfit comes from couplings of more than two spins, from orbitals that are filled differently in different orders, or from longer couplings than could be fitted.", "They are fitted to E = −Σ J e·e over pairs of unit vectors, so a positive J favours parallel spins. There are 4 couplings, out to 9.0 Å, which take in those of longer bonds. Of the couplings, 2 are too small to tell from none, and taken as none. The fit misses the energies by 1.8 meV per spin, where those energies span 8.3 meV per spin. The spins are U 1.0 μB, as their shares of the net moment when all are parallel. Spin–orbit coupling is left out, and the functional describes the f moments of U badly, so what follows may be far from the truth.", "The chief couplings in meV, each with the first atom's number of such neighbours and how their spins lie: U–U −1.06 (4 at 7.38 Å, half opposed), −1.85 (2 at 8.96 Å, opposed).", "All of one atom's couplings add up to: U +3.71 meV. In such a sum each counts as positive where it favours this order. In the model, parallel spins lie 5.8 meV per spin above this order, with the structure held.", "Cooled in UppASD, the model ends in another collinear order, 2.1 meV per spin below this order. That gain is 53.3% of the cooled state's energy. In that state the U–U pairs at 7.38 Å that are parallel in this order have a mean cosine of −1.00. The gain is under twice what the fit misses its own energies by, so it doesn't show which state is really lower.", "In a classical Monte Carlo (UppASD) the cooled state orders at 22 K, against 31 K in mean field. That state isn't the collinear order that was calculated. The order's stiffness depends on distant couplings, which stand in for all longer ones, so the Monte Carlo's figure is rough. The Curie–Weiss temperature is −31 K for these classical spins.", "The remaining notes are on the crystal's structure and ground state.", "The ground state's band edges weren't searched for again with spin–orbit coupling, so its gap with that may be too wide."]}, "run_times": {"this_property": ["r²SCAN+rVV10 single point, 10 runs (24 atoms, spin-polarised): from 23 s to 58 s (both of those: 32 k-points) on 16 vCPUs, summing to 5.5 min.", "UppASD, classical Heisenberg Monte Carlo temperature scan with the model's ground state (2 spins and 6 couplings per cell, supercells of some thousands of spins): 19 s on 16 vCPUs (Intel Xeon).", "Together these used 94 vCPU-minutes."]}}